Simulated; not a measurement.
{"formula": "LiPuF6", "space_group": "R-3", "property": "magnetic ordering temperature, exchange couplings and magnons", "method": {"name": "r²SCAN+U (U = 1 eV on Pu) fit to collinear orders' energies, with a classical Monte Carlo", "program": "The DFT code and UppASD 6.0.2", "known_error": "Our tests had too few crystals with such spins to give its error."}, "notes": ["These values belong to the calculated collinear order, which may well not be the real one, and another order would have others.", "The couplings are from the energies of collinear orders, with the relaxed crystal held. 18 runs were made, in cells of up to 32 atoms. The k-meshes have 24 to 49 points.", "The Curie–Weiss temperature is much rougher than an ordering temperature, and can have the wrong sign where couplings compete.", "With the same couplings, quantum spins S would have mean-field and Curie–Weiss temperatures (S + 1)/S times as large as these classical ones.", "With a U the couplings and magnons may still be too strong. Classical spins order too low, which can hide that in the temperature.", "The remaining notes are on the crystal's structure and ground state.", "r²SCAN+U can choose the wrong magnetic order, or give one to a crystal that really has none."], "caution": "The crystal's structure or ground state is in some doubt; see the notes after the results.", "values": {"curie_temperature_K": null}, "structure": {"cell": {"a": 5.173, "c": 14.263}, "sites": [["Li", "3a", 0, 0, 0], ["Pu", "3b", 0, 0, 0.5], ["F", "18f", 0.0073, 0.3663, 0.7494]], "relaxed_in": "r²SCAN+U (U = 1 eV on Pu)", "starting_structure": "a calculated one from the Alexandria database"}, "ground_state": {"method": "r²SCAN+U", "program": "dft", "energy_above_hull_meV_per_atom": 0, "magnetic_order": "ferromagnetic", "kind_of_order_is_decided_in_this_method": false}, "notes_on_the_results": {"notes": ["Because of the f moments of Pu, none of the figures below is given as a value.", "They are fitted to E = −Σ J e·e over pairs of unit vectors, so a positive J favours parallel spins. There are 6 couplings, out to 9.2 Å, which take in those of longer bonds. Of the couplings, 1 is too small to tell from none, and taken as none. The fit misses the energies by 0.00 meV per spin, where those energies span 0.20 meV per spin. The spins are Pu 3.0 μB, by the orders' net moments. Spin–orbit coupling is left out, and the functional describes the f moments of Pu badly, so what follows may be far from the truth.", "The chief couplings in meV, each with the first atom's number of such neighbours: Pu–Pu +0.01 (6 at 5.17 Å), +0.03 (6 at 5.61 Å), 0.00 (6 at 7.63 Å), 0.00 (6 at 8.96 Å), 0.00 (6 at 9.22 Å).", "All of one atom's couplings add up to: Pu +0.24 meV.", "In the model this order is stable against every small turn, so no spiral, canting or other order lies lower.", "In a classical Monte Carlo (UppASD) it orders at 0.71 K, against 0.93 K in mean field. The Curie–Weiss temperature is +0.93 K for these classical spins.", "Magnons, by UppASD's linear spin-wave theory without anisotropy: their band is 0.27 meV wide, and the stiffness D of ħω = Dq² is 0.72 meV Å², the geometric mean of three principal values that run from 0.50 to 1.5. That is an exchange stiffness A of 0.01 pJ/m.", "The remaining notes are on the crystal's structure and ground state.", "The ground state's moments on plutonium are the spins alone, without the orbital moments that spin–orbit coupling brings. The real moments on plutonium, and their order, may be quite different, or they may vanish.", "The magnetic order is undecided, since the lowest states are too close to rank with confidence."]}, "run_times": {"this_property": ["r²SCAN+U single point, 2 runs (16 atoms, 49 k-points, spin-polarised): 29 to 30 s each on 4 vCPUs (Intel Xeon).", "r²SCAN+U single point, 16 runs (spin-polarised): from 16 s (16 atoms, 48 k-points) to 61 s (32 atoms, 24 k-points) on 16 vCPUs (Intel Xeon), summing to 11 min.", "UppASD, classical Heisenberg Monte Carlo temperature scan with the model's ground state and spin waves (1 spin and 15 couplings per cell, supercells of some thousands of spins): 25 s on 16 vCPUs (AMD EPYC).", "Together these used 3.1 vCPU-hours."]}}